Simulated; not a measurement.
{"film": "amorphous In–Zn oxide (In:Zn = 5:1)", "defect": "one H in an oxygen vacancy", "method": "Plane-wave PAW DFT in VASP 6.6.1, with the potentials In_d, Ga_d_GW, Zn, O and H, at 450 eV, in a periodic amorphous cell of about 72 metal atoms, made self-consistent at the one k-point (¼, ¼, ¼). Each run begins with a rough one in PBEsol, which in a charged cell gives a BRMIX warning, as it starts from neutral atoms. Every run is a single point at a structure that r²SCAN relaxed in our DFT code, in a cell that a learned potential had quenched. A defect's structure is a minimum from a search about one site. It needn't be the lowest there, nor its charge the stable one. The cell has one defect for about 100 O, and a uniform background cancels any charge. Its O are matched to the perfect film's by the least movement, which also names any vacant site, and a distance from the defect is from the nearest of that site and its H. r²SCAN and LAK are meta-GGAs, and HSE06 is a screened hybrid. A quadrupole coupling, as NMR sees it, is C_Q = eQV_zz/h, where V_zz is the largest principal value in size of the electric field gradient at the nucleus, with the atoms at rest and no spin. η is that tensor's asymmetry, from 0 to 1, and near 1 the sign of C_Q means little. Q is 2.85783 for ²H, −25.58 for ¹⁷O, 772 for ¹¹⁵In, 107 for ⁷¹Ga and 122 for ⁶⁷Zn, in mb (Pyykkö, Mol. Phys. 116, 1328, 2018), the last good to 8%. The cores are frozen, so their polarisation is left out. The atoms described are any H, any hydroxyl's O, the nearest metal to any H on metal and, where electrons are trapped, the nearby metal or pair of metals whose spheres gain most s electrons in r²SCAN. Beside an H, those must also match the metals that hold the electrons in our DFT code. If that leaves no O or no metal, the most changed one is added, which is that within 4 Å whose 1s level the defect moves most, up or down. In, Ga and Zn count as bonded to O within 2.65, 2.35 and 2.5 Å, and to H within 2.45, 2.2 and 2.25, and H to O within 1.3.", "film's_making": "The film is modelled by 7 cubic, periodic and stoichiometric cells of 174 atoms, with no surface and no hydrogen of their own. A learned potential cooled each from a melt, at 30 K/ps from 1,900 to 700 K, at no pressure. Most compositions were cooled more slowly, but those like this one then tend to crystallise. 1 more of this film's cells was dropped for beginning to crystallise. r²SCAN relaxed the cells to zero pressure, though a cube keeps a shear stress of about 1 GPa, and aged them: it put a vacancy (neutral, and +2) or a proton at each O, or a hydride beside each metal atom, relaxed, undid that and relaxed again, and kept any form that was over 0.04 eV lower with no O–O or metal–metal bond. A wider search can still find lower ones. A sputtered or ALD film isn't made so, and its structure may differ.", "known_errors": "Against PySCF's r²SCAN with all electrons in 11 small molecules, the gradients at In, Ga and Zn were on average 10 to 12% too small with the usual potentials, and 2 to 4% with semicore ones, which free the next s and p shells. With either they were about 4% too small at O, and 3% too large at H. In four cells of amorphous InGaZnO₄, semicore potentials raised In's by 10%, Ga's by 9% and Zn's by 4%. No value here is corrected for that. In five defects' cells with the usual potentials, a cutoff of 600 eV or four k-points moved an element's in r²SCAN by under 1% on average. No larger cell was tried, and no second code has repeated a film.", "lab_check": "Against seven measured couplings of Zn, Ga and O in crystalline oxides and hydroxides, r²SCAN's median miss was 20%, which misses our bar of 15%, LAK's 20% and HSE06's 18%. r²SCAN's were 20 to 26% too small at three Ga, 43% at the one Zn, and up to 17% too large at three O. With semicore potentials, which we tried afterwards, its median miss was 18%. We found none at In or H, or in a film.", "series": "Quadrupole couplings: single H atoms in oxygen vacancies in amorphous In–Zn oxide (In:Zn = 5:1)", "cell": {"name": "cell 1, site 137", "atoms_with_no_defect": "In60 Zn12 O102", "side_Å": 13.3, "film's_density_g/cm³": 6.63}, "charge": "+1", "hydrogen_is": "H on metal", "metals_about_the_vacant_site_in_the_perfect_film": "In3", "atoms_within_4_Å_of_the_defect_or_described_below,_by_their_numbers_in_this_cell,_xyz_in_Å": "the vacant site: -0.34 -0.29 -0.24; H 173: 0.00 0.00 0.00; In 15: -0.99 0.39 1.59; In 39: 1.57 0.00 -1.49; In 50: -2.73 -0.84 -0.68; O 145: 0.62 -1.66 -2.40; O 100: 0.23 -1.12 2.58; O 141: 0.85 -2.86 0.55; O 78: -2.93 0.91 0.56; O 165: -0.66 2.76 -0.86; In 35: 2.18 -1.35 1.50; O 85: -2.35 0.22 -2.45; O 113: -0.03 2.27 2.01; O 80: -2.69 -1.56 1.27; O 164: 2.77 -1.34 -0.50; In 21: -0.17 -3.27 -1.22; O 156: -1.99 -2.42 -1.91; O 138: 2.58 1.85 -0.62; O 153: 1.09 1.41 -2.90; In 7: -1.07 -1.18 -3.48; In 27: 2.01 2.51 1.30; Zn 64: -0.55 -2.93 2.06; O 158: 2.74 0.66 2.12; In 31: -1.92 2.28 -2.38; In 26: 1.26 3.27 -1.79", "nuclei": [{"nucleus": "²H of atom 173", "is": "an H on metal", "neighbours_(and_how_many_O_each_metal_has)": "In at 1.91 Å (5 O), In at 2.16 Å (4 O); nearest O at 2.82 and 2.97 Å", "C_Q_MHz": {"r²SCAN": 0.048, "LAK": 0.05, "HSE06": 0.05}, "η": {"r²SCAN": 0.14, "LAK": 0.14, "HSE06": 0.14}}, {"nucleus": "¹⁷O of atom 80", "is": "the most changed O within 4 Å", "neighbours_(and_how_many_O_each_metal_has)": "In at 2.08 Å (5 O), In at 2.21 Å (6 O), In at 2.28 Å (6 O), In at 2.61 Å (5 O)", "from_the_defect_Å": 3.07, "in_the_perfect_film": "In at 2.13 Å (6 O), In at 2.17 Å (6 O), In at 2.20 Å (6 O)", "moved_from_there_Å": 0.06, "in_the_perfect_film_in_r²SCAN": {"C_Q_MHz": 2.07, "η": 0.89}, "C_Q_MHz": {"r²SCAN": -1.73, "LAK": -1.71, "HSE06": -1.76}, "η": {"r²SCAN": 0.64, "LAK": 0.59, "HSE06": 0.72}}, {"nucleus": "¹¹⁵In of atom 15", "is": "the nearest metal to an H on metal", "neighbours": "O at 2.10, 2.16, 2.18, 2.25 and 2.61 Å; H at 1.91 Å; nearest metal In at 3.11 Å", "from_the_defect_Å": 1.91, "in_the_perfect_film": "O at 2.06, 2.09, 2.17, 2.19 and 2.29 Å; nearest metal In at 2.98 Å", "moved_from_there_Å": 0.02, "in_the_perfect_film_in_r²SCAN": {"C_Q_MHz": -279, "η": 0.18}, "C_Q_MHz": {"r²SCAN": -197, "LAK": -197, "HSE06": -203}, "η": {"r²SCAN": 0.29, "LAK": 0.3, "HSE06": 0.29}}], "other_atoms_within_4_Å": {"columns": "the atom (and its neighbours), its distance from the defect in Å, C_Q in MHz in the perfect film in r²SCAN, the same here in r²SCAN, LAK and HSE06, and η here in r²SCAN", "rows": ["In 39 (4 O and 1 H, was 5 O) 2.16 -231 445 439 472 0.61", "In 50 (5 O, was 6 O) 2.49 -163 -237 -234 -252 0.97", "O 145 (In3) 2.73 3.71 4.00 3.63 4.23 0.33", "O 100 (In3Zn) 2.82 2.04 -2.33 2.17 -2.51 0.93", "O 141 (In3Zn) 2.93 3.97 3.85 3.73 3.96 0.68", "O 78 (In4) 2.96 -2.01 -2.48 -2.35 -2.62 0.44", "O 165 (In3) 2.97 4.68 4.26 3.89 4.48 0.82", "In 35 (6 O) 2.97 236 200 199 209 0.68", "O 85 (In4) 3.03 -2.26 1.94 1.75 2.06 0.89", "O 113 (In4) 3.04 -1.95 -2.05 -1.89 -2.24 0.45", "O 164 (In3) 3.11 7.89 8.06 7.70 8.34 0.31", "In 21 (5 O) 3.14 224 223 219 235 0.43", "O 156 (In3Zn) 3.17 0.93 1.36 1.33 1.35 0.34", "O 138 (In4) 3.24 2.10 2.22 2.17 2.28 0.43", "O 153 (In3) 3.41 3.61 3.57 3.39 3.70 0.85", "In 7 (5 O) 3.44 -235 -240 -237 -254 0.28", "In 27 (5 O) 3.47 134 126 124 131 0.86", "Zn 64 (5 O) 3.50 30.6 32.1 32.8 32.4 0.81", "O 158 (In4) 3.53 2.95 3.05 2.86 3.18 0.64", "In 31 (4 O) 3.71 -155 -144 -142 -155 0.88", "In 26 (6 O) 3.93 89 95 93 100 0.78"]}, "run_times": ["r²SCAN ground state, with core levels and field gradients, in VASP, 2 runs (174 atoms): 545 to 740 s each on 16 vCPUs (AMD EPYC, Intel Xeon).", "LAK ground state, with core levels and field gradients, in VASP (174 atoms): 819 s on 16 vCPUs (AMD EPYC).", "HSE06 ground state, with core levels and field gradients, in VASP (174 atoms): 2,983 s on 16 vCPUs (Intel Xeon)."]}